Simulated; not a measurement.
{"material": "A free film of polar orthorhombic (Pca2₁) HfO2 with (011) faces, 8 layers of cations thick, at its crystal's own lattice, with 3 × (O replaced by 2 F) on each face of the cell", "series": ["A free film of polar orthorhombic (Pca2₁) HfO2 with (011) faces, 8 layers of cations thick, at its crystal's own lattice, with both faces ended alike. What changes is the ending.", "A free film of HfO2 with faces that come from the fluorite cube's {110}, 8 layers of cations thick, at its crystal's own lattice, with 3 × (O replaced by 2 F) on each face of the cell. What changes is the phase and its face.", "A free film of polar orthorhombic (Pca2₁) HfO2 with (011) faces, 8 layers of cations thick, at its crystal's own lattice, with n × (O replaced by 2 F) on each face of the cell. What changes is the number n.", "A free film of a compound in the phase polar orthorhombic (Pca2₁) with (011) faces, 8 layers of cations thick, at its crystal's own lattice, with 3 × (O replaced by 2 F) on each face of the cell. What changes is the compound."], "method": "Plane-wave PAW DFT in VASP 6.6.1, with static nuclei and a 600 eV cutoff, on a neutral periodic film of Hf16O26F12 with 14 Å of vacuum and a dipole correction. It was cut from the crystal's r²SCAN+rVV10 structure (indexed on a cell of 5.225, 5.015 and 5.038 Å at 90.0°, 90.0° and 90.0°), with a face of 5.225 × 7.108 Å at 90.0°. Energies are on a 2×1 k-mesh that is shifted off Γ. Levels are on a 2×2 one with Γ, which can miss a band's edge, and so are HSE06's energies, as differences from r²SCAN+rVV10's. One-shot HSE06 is HSE06's energy and levels on r²SCAN+rVV10's orbitals, without self-consistency. There is no vibrational energy, substrate or electrode. The learned potential PET-MAD, with an electrostatic term of ours, relaxed 1664 arrangements of a face on 2 cuts of the crystal, with the inside held, and then 56 whole films. It also relaxed 8 starts made from the forms that like films take at another thickness or strain, in a smaller cell or in a like compound. With steps from PET-MAD, r²SCAN+rVV10 relaxed 9 structures, and this is the lowest that keeps the phase. The others ended -0.11, +0.11, +0.38, +0.40, +0.62, +1.13, +1.17 and +1.31 eV from it. No larger cell was searched, and no other phase unless this film or a like one fell into it. Every atom was free, with no symmetry. The other functionals' values are single points on that structure and on its crystal's. By our own marks, a film keeps its phase if at most a twentieth of its middle layers' bonds break, as few are new, and as vectors they lie within 0.35 Å of the crystal's on average. A bond that moves by over 1.2 Å counts as broken.", "known_errors": ["We have no measured energy for this sort of ending.", "The crystals' ionisation energies in HSE06, one-shot or self-consistent, against 9 from photoemission on oxides and GaN: 7% off on average (our mark is 10%), and 3 are too large in size; the changes between them are 71% off (mark 50%), and 24 of 27 go the right way. This missed our marks.", "A search with twice the effort, from another seed, found a lower form, by over 0.02 J/m², in 3 of 34 films with an ending or moved ions that keep their phase. The largest gain was 0.09 J/m², or 8% of their mean surface energy.", "The records give the forms so found, but a film with no such start may have missed as much.", "In PBEsol, Quantum ESPRESSO's energies for each area differ from VASP's by 1.1% on average, in 82 of our bare films.", "On average over the 348 of our bare HfO2 films that had both, one-shot HSE06 differs from self-consistent HSE06 by 0.3% in the energy for each area, +0.05 eV (+0.6%) in the ionisation energy and +0.13 eV (+2.5%) in the gap.", "Another code, our DFT code, with its own PAW files, puts the polar, antipolar and tetragonal crystals' r²SCAN+rVV10 energies over the monoclinic's within 2.1 meV per cation of VASP's, and within 3.5%."], "doubts": ["Some of these results are doubtful; see the notes after them."], "thickness_at_the_crystal's_density_nm": 1.42, "r²SCAN+rVV10_phase": "Of the 73 bonds that its middle has as cut, it has broken 3, and it has made 0 new. As vectors they lie 0.31 Å from the crystal's. The coordination there is 6.5. So it keeps its phase. It is only metastable, as another film that was found lies 0.11 eV a cell (7 meV per cation) lower in r²SCAN+rVV10, at the same lattice. Of the 73 bonds that that one's middle has as cut, it has broken 0, and it has made 9 new. As vectors they lie 0.50 Å from the crystal's. The coordination there is 6.7. So it has left its phase, as it was cut. Of the compound's crystals that we calculated, each turned and strained to fit, the nearest to its middle is tetragonal (P4₂/nmc), with the atoms a root-mean-square 0.08 Å off, and the next is cubic P-43m (the rhombohedral R3m phase before any strain), at 0.20 Å.", "energies": {"about": "The film's energy over that of its crystal and the gases, for the area of its two faces, so it's their mean. The cell takes up 12 HF and gives off 6 H2O, as free molecules at 0 K.", "excess_energy_J_per_m2": {"r²SCAN+rVV10": -0.704, "r²SCAN": -0.899, "PBEsol": -0.693, "LDA": -0.797, "one-shot HSE06": -0.789}, "the_compound's_usual_phase": "monoclinic (P2₁/c)", "the_film's_energy_over_that_phase's_crystal_and_the_gases_meV_per_cation": {"r²SCAN+rVV10": -159.2, "r²SCAN": -198.7, "PBEsol": -140.7, "LDA": -182.4, "one-shot HSE06": -156.7}, "its_own_crystal's_part_of_that_meV_per_cation": {"r²SCAN+rVV10": 44.8, "r²SCAN": 61.7, "PBEsol": 60.0, "LDA": 48.6, "one-shot HSE06": 71.9}, "coverage": "8.08 × (O replaced by 2 F) per nm²", "energy_of_the_change_from_the_bare_film_eV": {"for": "each (O replaced by 2 F)", "r²SCAN+rVV10": -2.21, "r²SCAN": -2.153, "PBEsol": -1.89, "LDA": -2.146, "one-shot HSE06": -1.947, "methods_agree_on_the_sign": "yes"}}, "r²SCAN+rVV10_stress": {"about": "The film's stress beyond its crystal's, as the mean of its two faces. It's positive where a face would shrink, and x is along the cell's first axis.", "excess_stress_N_per_m": {"xx": -1.56, "yy": -1.22, "xy": -0.48}}, "r²SCAN+rVV10_polarisation": {"the_crystal's_bound_charge_by_formal_charges": "0.91 e on each face of the cell (39 μC/cm²), positive on the bottom", "cations'_mean_shift_against_the_anions_along_x_y_and_the_normal_A": {"in_the_crystal": [0.0, 0.204, -0.203], "in_the_film's_middle": [0.003, 0.147, -0.033]}, "about_that_shift": "The film's is the crystal's, plus the mean change in each middle cation's offset from the centre of the 8 anions that are its nearest in the unstrained crystal.", "that_shift_in_the_middle_along_the_crystal's_as_percent_of_it": 44}, "levels_eV": {"the_top's_vacuum_over_the_bottom's": {"r²SCAN+rVV10": 1.57, "r²SCAN": 1.57, "PBEsol": 1.42, "LDA": 1.4}, "about_the_edges": "Against the vacuum beside each face. The film's own edges are its last filled and first empty levels, wherever in the film they lie. The crystal's edges are those of the bulk, placed by the mean potential at the middle layers' cations, so they leave out surface states and confinement.", "the_film's_own_edges": {"r²SCAN+rVV10": {"top": {"ionisation_energy": 9.27, "electron_affinity": 5.23}, "bottom": {"ionisation_energy": 7.7, "electron_affinity": 3.66}, "gap": 4.04}, "one-shot HSE06": {"top": {"ionisation_energy": 10.03, "electron_affinity": 4.7}, "bottom": {"ionisation_energy": 8.46, "electron_affinity": 3.12}, "gap": 5.34}}, "the_crystal's_edges": {"r²SCAN+rVV10": {"top": {"ionisation_energy": 9.61, "electron_affinity": 4.6}, "bottom": {"ionisation_energy": 8.04, "electron_affinity": 3.03}, "gap": 5.01}, "one-shot HSE06": {"top": {"ionisation_energy": 10.37, "electron_affinity": 4.1}, "bottom": {"ionisation_energy": 8.79, "electron_affinity": 2.52}, "gap": 6.27}}, "change_in_the_crystal's_ionisation_energy_from_the_bare_film_as_the_faces'_mean": {"r²SCAN+rVV10": 2.48, "one-shot HSE06": 2.47, "methods_agree_on_the_sign": "yes"}}, "r²SCAN+rVV10_structure": {"about": "Coordinations are Hoppe's effective ones, with their weighted bond lengths. An anion's charge is Bader's, with its hydrogens'. A face's anions are those down to 1.2 Å under its outer layer of cations.", "space_group_within_0.05_A": "P1", "its_cut_leaves_two_like_faces": false, "the_crystal": {"coordination": 6.8, "bond_A": 2.131, "bader_charge_e": 2.66, "anions": ["4 O on 3 cations at 2.10 Å, -1.32 e", "4 O on 4 cations at 2.17 Å, -1.34 e"]}, "layers_of_cations_from_the_top": {"coordination": [6.6, 6.4, 6.3, 6.6, 6.5, 6.4, 6.6, 6.6], "bond_A": [2.08, 2.091, 2.108, 2.119, 2.113, 2.112, 2.118, 2.087], "bader_charge_e": [2.76, 2.7, 2.67, 2.67, 2.66, 2.67, 2.67, 2.75]}, "each_face's_anions_and_any_foreign_ones_inside": {"top": ["1 F on 1 cation at 1.89 Å, -0.66 e", "4 F on 2 cations at 2.10 Å, -0.73 e", "1 F on 3 cations at 2.25 Å, -0.78 e", "2 O on 3 cations at 2.07 Å, -1.29 e", "1 O on 4 cations at 2.23 Å, -1.35 e"], "bottom": ["1 F on 1 cation at 1.88 Å, -0.66 e", "5 F on 2 cations at 2.14 Å, -0.75 e", "2 O on 4 cations at 2.16 Å, -1.32 e"]}, "cell_A": [[5.225, 0.0, 0.0], [0.0, 7.108, 0.0], [0.0, 0.0, 31.6]], "fractional_positions": {"F": "0.4528 0.6846 0.7791; 0.7346 0.9287 0.7319; 0.2164 0.9470 0.7262; 0.7997 0.5523 0.7153; 0.3010 0.4571 0.7145; 0.2331 0.1738 0.6653; 0.6377 0.6472 0.3314; 0.4463 0.9796 0.3020; 0.2328 0.4782 0.2670; 0.0886 0.1108 0.2668; 0.7399 0.4684 0.2655; 0.5579 0.1387 0.2209", "Hf": "0.4570 0.7219 0.7200; 0.9395 0.9637 0.6764; 0.0265 0.4416 0.6660; 0.5663 0.2184 0.6146; 0.4618 0.7116 0.6088; 0.0480 0.9975 0.5559; 0.9564 0.4868 0.5496; 0.4661 0.2609 0.4990; 0.5335 0.7477 0.4927; 0.0363 0.5127 0.4402; 0.9730 0.0004 0.4392; 0.4723 0.7669 0.3849; 0.5476 0.2535 0.3817; 0.0551 0.0210 0.3301; 0.9768 0.4904 0.3204; 0.4718 0.2487 0.2733", "O": "0.7574 0.2268 0.6722; 0.1642 0.7254 0.6654; 0.6422 0.7896 0.6631; 0.3209 0.4467 0.6212; 0.8122 0.4759 0.6123; 0.8690 0.0119 0.6119; 0.3686 0.9883 0.5979; 0.1443 0.7188 0.5668; 0.6448 0.6862 0.5524; 0.7059 0.2358 0.5516; 0.1990 0.2627 0.5491; 0.3530 0.9841 0.5069; 0.8634 0.9261 0.4983; 0.2736 0.5241 0.4962; 0.7735 0.4771 0.4900; 0.1498 0.2410 0.4529; 0.6428 0.1719 0.4415; 0.2300 0.7729 0.4383; 0.7306 0.7352 0.4334; 0.3730 0.4930 0.3992; 0.2772 0.0248 0.3838; 0.8779 0.4245 0.3833; 0.7814 0.9813 0.3766; 0.1339 0.7383 0.3372; 0.2540 0.2859 0.3315; 0.7482 0.2342 0.3208"}}, "notes_on_the_results": {"doubts": ["By formal charges, the crystal's polarisation and any moved ions leave over 11 μC/cm² on each face. So its energy and stress include those of the field and the changed polarisation throughout it, and aren't its faces' own.", "It lies on another cut of the crystal than the one that breaks the fewest bonds, on which it ended higher or left its phase. Its cut leaves part of a rumpled layer on each face, so each of its layers here joins parts of two. Like films may lie on either cut, and a difference between them can be mainly due to that.", "The bare film that its change counts from lies on another cut of the crystal, so that change includes rearranging the film from one cut to the other.", "The bare film that its change counts from is only metastable, 0.36 J/m² over one that has left the phase, in r²SCAN+rVV10.", "No barrier towards the lower film was calculated, so this one may only rest on a shoulder on the way there."]}, "run_times": ["a crystal's r²SCAN+rVV10 relaxation in VASP, with steps from PET-MAD, 6 runs (12 atoms): 264 to 519 s each on 8 vCPUs (AMD EPYC).", "a search of the faces with the learned potential PET-MAD, 6 runs (48 to 54 atoms): 299 to 700 s each on 16 vCPUs (AMD EPYC, Intel Xeon).", "a film's r²SCAN+rVV10 relaxation in VASP, with steps from PET-MAD, 16 runs (48 to 54 atoms): 505 to 2,194 s each on 16 vCPUs (AMD EPYC, Intel Xeon).", "relaxations with the learned potential PET-MAD, 4 runs (48 to 54 atoms): 26 to 75 s each on 8 vCPUs (AMD EPYC, Intel Xeon).", "a film's single points in VASP, in r²SCAN+rVV10, r²SCAN, PBEsol and the LDA, with Bader's charges by critic2, 2 runs (48 to 54 atoms): 600 to 647 s each on 16 vCPUs (Intel Xeon).", "a film's one-shot HSE06 single point in VASP, after one in r²SCAN+rVV10, 2 runs (48 to 54 atoms): 608 to 919 s each on 16 vCPUs (AMD EPYC, Intel Xeon).", "a crystal's single points in VASP, in r²SCAN+rVV10, r²SCAN, PBEsol and the LDA, with Bader's charges by critic2, 2 runs (12 atoms): 138 to 257 s each on 8 vCPUs (AMD EPYC, Intel Xeon).", "a crystal's one-shot HSE06 single point in VASP, after one in r²SCAN+rVV10, 3 runs (12 atoms): 124 to 135 s each on 8 vCPUs (AMD EPYC, Intel Xeon).", "a crystal's r²SCAN+rVV10 relaxation in VASP, with steps from PET-MAD, 3 runs (12 to 24 atoms): 415 to 482 s each on 16 vCPUs (AMD EPYC).", "a crystal's single points in VASP, in r²SCAN+rVV10, r²SCAN, PBEsol and the LDA, with Bader's charges by critic2 (12 atoms): 176 s on 16 vCPUs (AMD EPYC).", "a film's HSE06 single point in VASP, after one in r²SCAN+rVV10 (48 atoms): 4,595 s on 32 vCPUs (AMD EPYC).", "a crystal's HSE06 single point in VASP, after one in r²SCAN+rVV10 (12 atoms): 711 s on 32 vCPUs (AMD EPYC).", "a molecule's r²SCAN+rVV10 relaxation in VASP, and its single points in the other functionals, 2 runs (2 to 3 atoms): 457 to 496 s each on 16 vCPUs (AMD EPYC)."]}